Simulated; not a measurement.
{"material": "amorphous SiO₂/largely crystalline HfO₂ with an oxide layer of 75% V and 25% Ti", "family": "dipole layers between amorphous silica and largely crystalline hafnia", "design": {"dopant": "V", "codopant": "Ti", "share": 25}, "added_cations_1e14_per_cm2": {"Ti": 1.81, "V": 5.44}, "method": "Learned potentials made this structure. NEP89 quenched the two films, and PET-MAD relaxed them, and then, with every mass set to 25 u, melted the middle of the stack at 5000 K, held it at 3200 K for 4.5 ps, cooled it to 1400 K in 9 ps and then to 100 K, and relaxed it. r²SCAN at 500 eV (PAW, Γ point, dipole correction) then relaxed it for up to 12 steps, towards 0.12 eV/Å. Atoms tagged 0 stayed where the potentials put them, and those tagged 2 moved as one body. The undoped stacks' and crystalline oxides' values were calculated beforehand in the DFT code, with the same PAW files. A threshold shift is the vacuum step of a blank, which is the same stack with a layer of HfO₂, less this stack's.", "check_against_measurements": "This method missed its check: for six elements, differences between mean shifts were 0.32 V off, where 0.25 was allowed and predicting no change gives 0.44. That supports a large change's direction, and not its size. The other quantities are unchecked. Measured with Ti alone, in other stacks: about +0.25 V for 1 nm of its oxide (Maeng et al., Applied Physics Letters 96, 082905, 2010). No measured shift was compared for V.", "limits": "There is no silicon channel, gate metal or fixed charge, and the layer was put at the interface by hand. The potentials have no explicit long-range electrostatics. PET-MAD's energies favour large dipoles more than r²SCAN's do, so it probably exaggerates differences between layers. The slab's free faces can set its gap. The melt's height is fixed by an assumed volume for each oxide, which the added thickness mostly repeats.", "note": "This is one small glass. Its step scatters from glass to glass by 0.6 to 1.2 V, depending on the layer, so only the mean of many is a prediction. A state's shares are as the DFT code divides it among the atoms, and another division would give other shares.", "zero_of_the_shifts": "The blank only adds HfO₂ to HfO₂, which should shift nothing, yet its vacuum step lies 0.26 ± 0.05 V from that of the stack with no layer, for an unknown cause. So the zero of these shifts is unsure by about that much, and those from the blank were mostly more negative than the measured ones. This layer's mean shift is negative from the blank and positive from the stack with no layer, so the calculation doesn't show which way it moves a threshold.", "threshold_shift_of_all_cells_V": {"mean": -0.222, "standard_error": 0.061, "cells": 125, "mean_from_the_stack_with_no_layer": 0.061}, "r2SCAN": {"vacuum_step_hafnia_less_silica_eV": -1.551, "slab_gap_eV": 2.406, "highest_filled_state_shares": {"Si": 0.0, "O": 0.93, "Hf": 0.05, "V": 0.01, "Ti": 0.01}, "lowest_empty_state_shares": {"Si": 0.0, "O": 0.23, "Hf": 0.01, "V": 0.72, "Ti": 0.04}, "threshold_shift_V": 0.023, "largest_force_left_eV_per_angstrom": 0.084, "dopants": {"Ti": {"effective_coordination_number": 3.64, "oxygen_bond_angstrom": 1.836, "share_of_its_oxygens_on_Si": 0.25, "share_of_its_oxygens_on_Hf": 0.5}, "V": {"effective_coordination_number": 3.84, "oxygen_bond_angstrom": 1.723, "share_of_its_oxygens_on_Si": 0.17, "share_of_its_oxygens_on_Hf": 0.57}}, "Si_O_Si_bridges": 43, "oxygens_on_one_Si": 10, "O_O_bonds": 0}, "structure_from_the_learned_potentials": {"cell_angstrom": [10.5, 10.5, 30.0], "elements": "Si O O O O O O O O O Si O Si O O Si Si Si O O O O Si O O O O O Si O O Si O O O Si Si O O O O O O O O Si O Si O O Si Si Si O Si Si Si Si O O Si O O Si O O O Si O O Si O O O Hf Hf Hf O O Hf Hf O O O O Hf O O O Hf O O Hf O O O Hf O O Hf Hf Hf O Hf O O O O Hf O Hf O O O Hf Hf O O O O Hf O Hf O Hf O O O O Hf O O O O O O O Hf O O O O Hf Hf O O O O O O V O O O O V O V V O O O Ti O O O Ti O V O V", "tags": "101111111000101100001001001001001111110001001000101111111000110011000111211211111111222211121212121221211221222221112122212122121222112111211222111111111111111111111111111", "positions_angstrom": [[6.094, 5.377, 12.036], [1.604, 3.578, 8.745], [8.913, 1.666, 9.752], [0.358, 2.664, 10.93], [7.17, 6.589, 12.219], [7.92, 9.767, 9.991], [6.575, 1.122, 11.629], [4.877, 2.73, 12.986], [5.327, 9.453, 10.699], [5.848, 6.997, 9.108], [1.526, 3.075, 7.212], [8.261, 9.441, 5.481], [6.425, 2.545, 12.441], [1.726, 1.472, 7.147], [9.624, 7.281, 11.86], [10.036, 6.804, 10.371], [8.939, 3.014, 6.127], [4.393, 4.19, 7.154], [9.164, 0.213, 7.604], [5.529, 4.785, 6.096], [3.123, 4.38, 14.038], [5.599, 0.946, 6.31], [9.341, 0.075, 5.987], [8.879, 8.309, 14.007], [7.541, 5.536, 7.666], [2.897, 3.779, 6.549], [0.56, 4.716, 13.642], [0.413, 10.182, 5.725], [8.28, 0.438, 8.925], [2.158, 4.218, 11.504], [4.138, 5.215, 8.387], [7.196, 8.347, 6.113], [0.192, 5.322, 10.2], [7.468, 9.201, 12.335], [0.304, 0.041, 10.156], [10.036, 1.287, 10.856], [1.249, 9.382, 9.58], [8.006, 0.426, 14.852], [1.435, 9.415, 7.965], [3.192, 10.084, 6.076], [8.231, 4.339, 5.424], [7.294, 2.654, 13.786], [5.116, 2.912, 7.85], [6.744, 0.899, 8.64], [8.585, 6.776, 9.652], [7.1, 5.345, 6.106], [7.702, 2.66, 7.151], [7.386, 6.855, 8.609], [2.69, 9.781, 10.241], [7.171, 6.848, 5.426], [1.079, 3.956, 10.276], [4.508, 6.285, 9.541], [1.893, 3.906, 13.098], [6.725, 3.926, 11.566], [4.096, 9.226, 9.657], [8.258, 7.721, 12.626], [6.765, 10.076, 11.127], [1.708, 10.411, 6.708], [7.702, 8.119, 7.643], [9.097, 1.572, 5.336], [1.198, 4.989, 17.774], [5.483, 5.252, 13.515], [4.488, 10.1, 8.306], [6.295, 1.896, 7.448], [0.595, 7.917, 9.848], [1.735, 2.302, 13.484], [5.653, 8.899, 6.131], [4.717, 10.113, 6.696], [10.487, 3.394, 6.638], [4.855, 5.692, 11.004], [4.682, 3.961, 14.067], [3.608, 7.64, 9.517], [4.69, 5.966, 24.664], [10.155, 4.948, 18.375], [8.298, 6.095, 17.613], [6.129, 9.469, 23.138], [6.956, 2.03, 15.657], [6.177, 2.61, 17.557], [6.825, 7.462, 18.479], [5.254, 0.625, 20.232], [2.554, 8.21, 18.002], [7.42, 4.648, 18.547], [6.063, 2.409, 21.084], [4.916, 4.113, 19.381], [2.248, 5.968, 24.613], [0.878, 2.468, 23.132], [9.941, 9.467, 24.664], [5.014, 0.718, 22.846], [2.386, 10.239, 18.378], [2.058, 0.547, 20.196], [4.301, 8.616, 16.642], [10.263, 7.718, 22.85], [3.824, 7.768, 20.84], [5.015, 7.717, 22.851], [7.253, 0.618, 19.63], [10.264, 4.218, 22.848], [0.064, 7.855, 20.388], [2.248, 2.468, 24.606], [8.605, 2.059, 17.073], [8.795, 4.216, 24.241], [6.132, 2.467, 23.142], [3.239, 3.991, 20.552], [9.941, 5.967, 24.664], [7.345, 7.812, 20.405], [8.958, 6.864, 19.56], [5.014, 4.216, 22.85], [2.29, 0.715, 22.65], [8.841, 4.785, 15.827], [0.88, 5.968, 23.138], [2.248, 9.471, 24.611], [3.542, 4.215, 24.238], [7.499, 2.47, 24.62], [7.542, 4.213, 22.657], [5.491, 0.684, 15.705], [10.416, 4.111, 20.285], [6.852, 4.117, 20.326], [7.542, 0.723, 22.657], [0.834, 9.655, 21.086], [7.541, 7.717, 22.656], [4.689, 9.467, 24.662], [3.542, 0.716, 24.236], [3.712, 5.812, 21.104], [6.129, 5.966, 23.14], [1.828, 4.214, 19.116], [3.543, 7.716, 24.24], [7.499, 9.471, 24.611], [5.983, 9.227, 21.017], [2.292, 4.219, 22.652], [3.601, 9.879, 20.763], [8.794, 7.717, 24.24], [9.943, 2.466, 24.661], [10.263, 0.717, 22.846], [10.23, 0.974, 19.254], [10.083, 2.566, 14.856], [4.69, 2.465, 24.664], [0.441, 5.894, 21.071], [8.869, 9.183, 20.725], [8.747, 0.758, 20.697], [7.499, 5.968, 24.613], [3.579, 2.892, 17.375], [2.059, 7.7, 19.939], [2.292, 7.717, 22.656], [0.879, 9.468, 23.136], [8.795, 0.717, 24.241], [6.743, 6.874, 16.227], [1.462, 8.663, 16.161], [5.348, 3.59, 15.501], [1.065, 4.189, 16.36], [0.37, 0.001, 14.378], [1.942, 6.348, 17.526], [5.444, 7.224, 17.234], [8.733, 3.057, 20.504], [9.38, 10.018, 16.881], [0.761, 1.49, 16.735], [0.327, 8.46, 18.443], [10.264, 4.168, 15.166], [9.643, 7.167, 16.451], [10.431, 8.587, 16.784], [1.284, 1.308, 14.89], [4.918, 0.346, 18.323], [4.732, 5.706, 17.228], [6.507, 6.026, 21.023], [4.201, 0.072, 16.73], [1.045, 2.588, 20.997], [2.745, 0.709, 15.46], [3.567, 1.942, 20.364], [9.026, 10.18, 13.715], [9.425, 0.774, 12.248], [4.935, 3.727, 17.503], [4.368, 7.729, 18.937], [9.849, 1.065, 17.522]]}, "structure_after_r2SCAN": {"cell_angstrom": [10.5, 10.5, 30.0], "elements": "Si O O O O O O O O O Si O Si O O Si Si Si O O O O Si O O O O O Si O O Si O O O Si Si O O O O O O O O Si O Si O O Si Si Si O Si Si Si Si O O Si O O Si O O O Si O O Si O O O Hf Hf Hf O O Hf Hf O O O O Hf O O O Hf O O Hf O O O Hf O O Hf Hf Hf O Hf O O O O Hf O Hf O O O Hf Hf O O O O Hf O Hf O Hf O O O O Hf O O O O O O O Hf O O O O Hf Hf O O O O O O V O O O O V O V V O O O Ti O O O Ti O V O V", "tags": "101111111000101100001001001001001111110001001000101111111000110011000111211211111111222211121212121221211221222221112122212122121222112111211222111111111111111111111111111", "positions_angstrom": [[6.002, 5.194, 12.044], [1.604, 3.578, 8.745], [8.874, 1.655, 9.773], [0.257, 2.681, 10.94], [7.12, 6.359, 12.28], [7.938, 9.713, 9.934], [6.562, 0.952, 11.587], [4.794, 2.493, 12.896], [5.333, 9.327, 10.665], [5.848, 6.997, 9.108], [1.526, 3.075, 7.212], [8.261, 9.441, 5.481], [6.36, 2.355, 12.398], [1.726, 1.472, 7.147], [9.6, 7.122, 11.881], [10.044, 6.775, 10.368], [8.939, 3.014, 6.127], [4.393, 4.19, 7.154], [9.164, 0.213, 7.604], [5.529, 4.785, 6.096], [2.992, 4.03, 14.054], [5.599, 0.946, 6.31], [9.341, 0.075, 5.987], [8.764, 8.074, 14.023], [7.541, 5.536, 7.666], [2.897, 3.779, 6.549], [0.416, 4.314, 13.581], [0.413, 10.182, 5.725], [8.28, 0.438, 8.925], [2.156, 4.048, 11.514], [4.138, 5.215, 8.387], [7.196, 8.347, 6.113], [0.252, 5.324, 10.189], [7.491, 8.989, 12.237], [0.334, 0.094, 10.109], [10.003, 1.262, 10.86], [1.245, 9.39, 9.579], [7.912, 0.125, 14.715], [1.435, 9.415, 7.965], [3.192, 10.084, 6.076], [8.231, 4.339, 5.424], [7.205, 2.413, 13.754], [5.116, 2.912, 7.85], [6.744, 0.899, 8.64], [8.59, 6.756, 9.647], [7.1, 5.345, 6.106], [7.702, 2.66, 7.151], [7.386, 6.855, 8.609], [2.692, 9.75, 10.242], [7.171, 6.848, 5.426], [1.069, 3.916, 10.276], [4.511, 6.271, 9.537], [1.796, 3.578, 13.054], [6.636, 3.756, 11.554], [4.085, 9.19, 9.634], [8.206, 7.496, 12.623], [6.778, 9.929, 11.074], [1.708, 10.411, 6.708], [7.702, 8.119, 7.643], [9.097, 1.572, 5.336], [1.051, 4.422, 17.626], [5.319, 5.009, 13.489], [4.488, 10.1, 8.306], [6.295, 1.896, 7.448], [0.554, 7.951, 9.894], [1.668, 1.954, 13.359], [5.653, 8.899, 6.131], [4.717, 10.113, 6.696], [10.487, 3.394, 6.638], [4.834, 5.63, 10.983], [4.562, 3.675, 14.013], [3.592, 7.609, 9.489], [4.563, 5.374, 24.464], [10.014, 4.385, 18.23], [8.154, 5.556, 17.43], [6.001, 8.877, 22.937], [6.822, 1.646, 15.569], [6.001, 2.085, 17.461], [6.689, 6.936, 18.305], [5.132, 0.043, 20.038], [2.422, 7.661, 17.769], [7.286, 4.12, 18.372], [5.934, 1.826, 20.883], [4.784, 3.593, 19.242], [2.121, 5.376, 24.413], [0.751, 1.876, 22.932], [9.813, 8.876, 24.464], [4.887, 0.127, 22.646], [2.274, 9.675, 18.156], [1.937, -0.03, 19.982], [4.181, 8.08, 16.424], [10.136, 7.126, 22.649], [3.694, 7.188, 20.631], [4.888, 7.125, 22.65], [7.142, 0.002, 19.463], [10.137, 3.627, 22.648], [-0.046, 7.288, 20.152], [2.121, 1.876, 24.405], [8.465, 1.523, 16.964], [8.667, 3.624, 24.041], [6.004, 1.876, 22.942], [3.113, 3.418, 20.375], [9.813, 5.375, 24.464], [7.239, 7.242, 20.225], [8.842, 6.326, 19.342], [4.887, 3.625, 22.65], [2.162, 0.124, 22.45], [8.628, 4.171, 15.716], [0.752, 5.377, 22.938], [2.121, 8.88, 24.41], [3.415, 3.624, 24.038], [7.372, 1.879, 24.42], [7.415, 3.621, 22.457], [5.38, 0.25, 15.531], [10.281, 3.525, 20.114], [6.722, 3.535, 20.13], [7.414, 0.131, 22.457], [0.717, 9.087, 20.88], [7.414, 7.126, 22.456], [4.562, 8.875, 24.461], [3.415, 0.124, 24.035], [3.584, 5.244, 20.943], [6.001, 5.375, 22.94], [1.688, 3.641, 18.956], [3.416, 7.124, 24.039], [7.372, 8.879, 24.41], [5.846, 8.627, 20.821], [2.165, 3.627, 22.451], [3.479, 9.312, 20.556], [8.666, 7.125, 24.04], [9.815, 1.874, 24.461], [10.136, 0.125, 22.646], [10.093, 0.363, 19.044], [9.989, 2.055, 14.682], [4.562, 1.873, 24.464], [0.307, 5.326, 20.873], [8.762, 8.598, 20.578], [8.641, 0.162, 20.512], [7.372, 5.377, 24.412], [3.411, 2.445, 17.226], [1.938, 7.154, 19.719], [2.164, 7.125, 22.455], [0.752, 8.876, 22.936], [8.667, 0.125, 24.04], [6.624, 6.344, 16.066], [1.336, 8.094, 15.914], [5.231, 3.212, 15.423], [0.896, 3.617, 16.22], [0.353, -0.438, 14.183], [1.794, 5.779, 17.363], [5.313, 6.719, 17.062], [8.6, 2.472, 20.307], [9.236, 9.439, 16.624], [0.609, 0.923, 16.548], [0.19, 7.914, 18.189], [10.089, 3.652, 15.038], [9.577, 6.519, 16.25], [10.295, 7.999, 16.513], [1.216, 0.88, 14.735], [4.805, -0.213, 18.126], [4.577, 5.209, 17.087], [6.4, 5.443, 20.831], [4.106, -0.449, 16.526], [0.902, 1.985, 20.8], [2.673, 0.273, 15.298], [3.446, 1.368, 20.156], [8.972, 9.939, 13.592], [9.389, 0.652, 12.208], [4.786, 3.246, 17.364], [4.239, 7.198, 18.73], [9.693, 0.47, 17.323]]}, "run_times": ["melt and quench of 2 cells with the learned potential PET-MAD, 64 runs (171 atoms): 2,806 to 5,474 s each on 4 vCPUs (AMD EPYC, Intel Xeon).", "r²SCAN relaxation, 127 runs (171 atoms): 115 to 875 s each on 16 vCPUs (AMD EPYC, Intel Xeon).", "HSE06 single point, 4 runs (171 atoms): 516 to 1,240 s each on 16 vCPUs (AMD EPYC, Intel Xeon)."]}